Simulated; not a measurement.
{"formula": "Ba6IrPt2", "space_group": "R-3", "property": "Mössbauer parameters", "of": {"nucleus": "193Ir"}, "method": {"name": "r²SCAN", "program": "dft", "known_error": "These runs use's own PAW data, which differ from the ground state's."}, "notes": ["Spin–orbit coupling is left out, which can move the gradients at and beside Ir and Pt. In our tests it moved some heavy elements' by next to nothing, and Bi's in Bi₂Se₃ by over half."], "structure": {"cell": {"a": 7.862, "c": 22.433}, "sites": [["Ba", "18f", 0.0107, 0.3123, 0.9152], ["Ir", "3a", 0, 0, 0], ["Pt", "6c", 0, 0, 0.1753]], "relaxed_in": "r²SCAN", "starting_structure": "a calculated one from the Alexandria database"}, "values": {"sites": {"Ir": {"isomer_shift_mm_per_s": 2.86, "quadrupole_splitting_mm_per_s": -0.44, "Vzz_1e21_V_per_m2": -2.83, "asymmetry": 0, "Vzz_axis": "along c"}}}, "ground_state": {"method": "r²SCAN", "program": "dft", "energy_above_hull_meV_per_atom": 60, "magnetic_order": "none", "kind_of_order_is_decided_in_this_method": false}, "notes_on_the_results": {"notes": ["The parameters are for atoms at rest. Velocities are for the γ ray of 73 keV. The splitting has the sign of eQVzz, for the ground level's tabulated quadrupole moment Q of +751 mb (Stone, IAEA, INDC(NDS)-0833, 2021).", "By Löwdin's projections in the DFT code, Ir's d orbitals hold 8.35 electrons, and dxy + dx²−y² − (dxz + dyz)/2 − dz² is +0.01, with z along the axis of Vzz. These counts move charge from anions to cations, so they compare only between sites with like neighbours, and to about 0.03 electron. A positive imbalance makes Vzz more positive, but uneven p orbitals, which aren't counted, often outweigh it.", "The isomer shift is against Ir metal, from the density at the nucleus by a straight line that is fitted to the measured shifts of 7 sites. So few sites make the known error itself unsure, and five of them are complex ions, which we calculated in salts of our own choice."]}, "run_times": {"this_property": ["r²SCAN single point with electric field gradients (9 atoms, 11×11×11 k-mesh): 89 s on 16 vCPUs (Intel Xeon).", "r²SCAN single point with electric field gradients on a coarser k-mesh as a check (9 atoms, 448 k-points): 27 s on 4 vCPUs (AMD EPYC).", "r²SCAN single point (9 atoms, 245 k-points): 10 s on 16 vCPUs (AMD EPYC).", "Together these used 28 vCPU-minutes."]}}